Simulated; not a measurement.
{"formula": "AgIO3", "space_group": "Pbca", "property": "the gap in a hybrid made for molecules, with unscreened exchange at long range", "method": {"name": "a long-range corrected hybrid, starting from the crystal as relaxed in r²SCAN+rVV10", "program": "dft", "settings": {"hybrid": "LC-wPBE"}, "run_in": "LC-ωPBE", "as_run": ["The DFT code calculated the crystal as relaxed in r²SCAN+rVV10, with no atom moved, in LC-ωPBE, which has no exact exchange at short range and 100% at long range, on PBE."], "in_general": "CAM-B3LYP (Yanai et al., 2004) and LC-ωPBE (Vydrov and Scuseria, 2006) lack a crystal's screening. Spin–orbit coupling and zero-point motion are left out. Allowing for those, in our tests CAM-B3LYP's gaps were 1 to 3 eV too wide in semiconductors and main-group oxides, and LC-ωPBE's 4 to 5, reaching 5 and 7 with partly filled d shells. CAM-B3LYP was within about 1 eV in alkali halides and alkaline-earth fluorides. The DFT code gives the levels and the moments. Our own scripts find the band edges, taking levels between the k-mesh's points from a like hybrid of shorter range."}, "notes": ["The DFT code calculated the crystal as relaxed in r²SCAN+rVV10, with no atom moved, in LC-ωPBE, which has no exact exchange at short range and 100% at long range, on PBE."], "values": {"band_gap_by_LC-ωPBE_in_eV": 9.22}, "structure": {"cell": {"a": 5.367, "b": 7.411, "c": 15.127}, "sites": [["Ag", "8c", 0.2399, 0.1543, 0.2109], ["I", "8c", 0.2243, 0.5969, 0.9189], ["O", "8c", 0.0133, 0.7099, 0.4137], ["O", "8c", 0.0164, 0.5778, 0.0878], ["O", "8c", 0.1719, 0.0968, 0.8037]], "relaxed_in": "r²SCAN+rVV10", "starting_structure": "a calculated one from the Materials Project"}, "notes_on_the_results": {"notes": ["Band gap (LC-ωPBE): 9.22 eV, indirect, from a point near k = (0, 0.33, 0) to Γ. At their nearest, the two edges' k-points lie 0.28 Å⁻¹ apart. The least direct gap is 9.32 eV, at a point near k = (0, 0.27, 0). r²SCAN+rVV10's own gap is 2.68 eV, and its least direct gap is 2.70 eV. Here k is in the reciprocal axes of the conventional cell."]}, "run_times": {"this_calculation": ["LC-ωPBE single point (40 atoms, 18 k-points): 3.1 min on 32 vCPUs (AMD EPYC).", "The DFT code, double-range-separated hybrid single point with band energies (40 atoms, 18 k-points, bands at 7 k-points): 6.9 min on 32 vCPUs (AMD EPYC).", "Together these used 5.3 vCPU-hours."]}}